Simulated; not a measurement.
{"material": "amorphous Hf₀.₈Si₀.₂O₂ on Si", "family": "amorphous insulators on silicon, germanium and other cubic channels", "design": {"channel": "Si", "host": "Hf", "guest": "Si", "share": 0.2, "nitrogen": 0}, "what": "one cell of amorphous Hf₀.₈Si₀.₂O₂", "formula": "Hf28O70Si7", "method": "Quenched from the melt with the learned potential PET-MAD, which also gave the vibrations, and relaxed with its cell in r²SCAN (our DFT code). The gap with vibrations is from one snapshot, so its difference from the gap at rest is noisy. A gap is at Γ. It passes over one filled level for every 20 anions, and up to as many empty ones that are spread over fewer than ten atoms. The optical permittivity is from r²SCAN in VASP.", "check_against_measurements": {"summary": "This method failed its check, against internal photoemission from one group on 12 channels and photoemission from seven groups on silicon. Between channels, a change in the insulator's conduction edge over the channel's valence edge was 0.68 eV off (root mean square), where 0.5 was allowed and predicting no change gives 0.70. A change of insulator was 0.69 eV off for electrons, against 0.64, and 0.87 for holes, against 0.92. Without silica, both were about twice as far off as predicting no change. Against internal photoemission, the conduction edges of insulators other than silica lay 0.5 eV too low on silicon, on average, and 0.5 eV too high on germanium. Barriers for holes were 0.7 eV too high on average, and Al₂O₃'s and HfO₂'s on silicon 0.9 to 2.3 eV too high. Nine of the alloy channels weren't compared, SiGe among them. The channel's gap, which the barrier for electrons subtracts, is unchecked, as are the density, the permittivity and the bonds.", "properties": {}}, "caveats": ["By our own rule, a cell is partly crystallised if its cations' strongest Bragg peak is over half a perfect crystal's. Glassy ones have 0.15 to 0.4 of it, and some lie between.", "The hybrid's gaps of these glasses can miss those of real films by about 2 eV either way. Silica's is 9.9 eV against a measured 8.9 (Afanas'ev and Stesmans, 2000)."], "quench_ps": 13.8, "partly_crystallised": false, "density_g_cm3": 7.239, "optical_permittivity_zz": 3.433, "gap_ev": {"r2scan": 4.661, "hse06": 5.772, "dielectric_dependent_pbe0": 6.93, "dielectric_dependent_pbe0_with_vibrations": 6.595}, "cations": {"Hf": {"anions_around": 6.286, "median_bond_angstrom": 2.106}, "Si": {"anions_around": 4.143, "median_bond_angstrom": 1.634}}, "largest_force_left_ev_angstrom": 0.047, "structure_from_learned_potential": {"lattice_angstrom": [[11.418, 0.0, 0.0], [0.0, 11.418, 0.0], [0.0, 0.0, 11.418]], "sites_fractional": [["O", 0.9165, 0.7112, 0.8195], ["O", 0.3108, 0.3792, 0.4665], ["O", 0.5703, 0.293, 0.4035], ["O", 0.6112, 0.8054, 0.1878], ["O", 0.2864, 0.5346, 0.6762], ["O", 0.2425, 0.6988, 0.4706], ["Hf", 0.9458, 0.1569, 0.7975], ["Hf", 0.6617, 0.9519, 0.5053], ["Hf", 0.1147, 0.5223, 0.6076], ["Hf", 0.4181, 0.8573, 0.1577], ["Hf", 0.4639, 0.4288, 0.3958], ["Hf", 0.5925, 0.6744, 0.317], ["Hf", 0.1851, 0.8264, 0.588], ["O", 0.0565, 0.5197, 0.7801], ["O", 0.1006, 0.1213, 0.7209], ["O", 0.357, 0.6014, 0.8719], ["Hf", 0.0401, 0.1614, 0.0958], ["O", 0.1466, 0.3526, 0.6208], ["O", 0.0945, 0.0258, 0.2142], ["Hf", 0.2357, 0.1715, 0.8276], ["O", 0.9241, 0.618, 0.3617], ["O", 0.9688, 0.3387, 0.0672], ["Si", 0.824, 0.1781, 0.5153], ["Hf", 0.6976, 0.3423, 0.2792], ["O", 0.4761, 0.2235, 0.6868], ["O", 0.3035, 0.0993, 0.9708], ["O", 0.283, 0.7585, 0.7086], ["O", 0.439, 0.6911, 0.2297], ["O", 0.7954, 0.7419, 0.0691], ["O", 0.5953, 0.4897, 0.2787], ["Si", 0.3393, 0.9719, 0.9176], ["Hf", 0.7484, 0.1218, 0.1063], ["O", 0.3845, 0.0207, 0.2296], ["Hf", 0.6149, 0.5697, 0.6178], ["O", 0.0791, 0.427, 0.2497], ["O", 0.221, 0.8919, 0.9063], ["O", 0.9932, 0.574, 0.1099], ["O", 0.0737, 0.0367, 0.4489], ["Hf", 0.4213, 0.0507, 0.6155], ["O", 0.0309, 0.8346, 0.0353], ["O", 0.3914, 0.3198, 0.2678], ["O", 0.4416, 0.9089, 0.9899], ["O", 0.2871, 0.9581, 0.5291], ["Hf", 0.8126, 0.3452, 0.9625], ["O", 0.8613, 0.0059, 0.7839], ["O", 0.8668, 0.1648, 0.9758], ["O", 0.172, 0.2388, 0.1636], ["Hf", 0.9539, 0.9819, 0.3206], ["O", 0.2381, 0.6167, 0.2732], ["O", 0.2834, 0.1801, 0.627], ["Hf", 0.9516, 0.4211, 0.391], ["O", 0.2694, 0.1533, 0.3837], ["O", 0.2569, 0.8112, 0.1105], ["Si", 0.052, 0.4471, 0.1128], ["O", 0.3305, 0.8363, 0.3295], ["O", 0.1086, 0.5043, 0.4387], ["O", 0.3544, 0.0183, 0.7802], ["O", 0.0828, 0.1665, 0.9245], ["O", 0.8913, 0.1159, 0.2045], ["O", 0.1699, 0.4435, 0.0339], ["Hf", 0.8555, 0.6704, 0.5125], ["O", 0.5151, 0.0623, 0.4554], ["O", 0.674, 0.2629, 0.8761], ["O", 0.9227, 0.4977, 0.5732], ["O", 0.1413, 0.6715, 0.9456], ["O", 0.2794, 0.3428, 0.8187], ["Hf", 0.2242, 0.9842, 0.339], ["Hf", 0.2122, 0.315, 0.3117], ["Hf", 0.939, 0.6891, 0.9943], ["Si", 0.3635, 0.647, 0.7385], ["O", 0.5664, 0.9557, 0.6454], ["O", 0.0615, 0.276, 0.4087], ["Hf", 0.0961, 0.6668, 0.3589], ["Si", 0.7411, 0.8476, 0.143], ["O", 0.6104, 0.8156, 0.422], ["Hf", 0.2062, 0.5137, 0.8851], ["O", 0.8151, 0.0555, 0.439], ["Hf", 0.3397, 0.3514, 0.6412], ["O", 0.771, 0.6459, 0.6719], ["O", 0.9379, 0.1858, 0.5999], ["O", 0.447, 0.6154, 0.4206], ["Hf", 0.9031, 0.8557, 0.7182], ["O", 0.0605, 0.8939, 0.6837], ["O", 0.5023, 0.4328, 0.585], ["Hf", 0.1172, 0.1775, 0.5486], ["O", 0.078, 0.844, 0.3516], ["O", 0.7156, 0.1686, 0.6074], ["O", 0.8256, 0.8792, 0.2553], ["O", 0.8347, 0.518, 0.9296], ["O", 0.0366, 0.6992, 0.558], ["O", 0.7172, 0.9612, 0.0621], ["Si", 0.3372, 0.6903, 0.3467], ["O", 0.8147, 0.2917, 0.4291], ["O", 0.8194, 0.8445, 0.5583], ["O", 0.7168, 0.3045, 0.1057], ["Hf", 0.467, 0.1571, 0.3123], ["Hf", 0.8728, 0.5212, 0.7584], ["Hf", 0.6367, 0.2807, 0.7139], ["O", 0.8917, 0.3299, 0.7978], ["O", 0.6928, 0.6014, 0.4615], ["O", 0.7009, 0.4449, 0.7104], ["O", 0.8388, 0.4329, 0.2641], ["O", 0.4949, 0.6639, 0.6933], ["O", 0.6238, 0.1519, 0.2324], ["Si", 0.1663, 0.8022, 0.0021]]}, "structure_after_r2scan": {"lattice_angstrom": [[11.242, 0.347, -0.304], [0.347, 11.103, -0.088], [-0.304, -0.088, 11.624]], "sites_fractional": [["O", 0.9195, 0.7107, 0.8151], ["O", 0.3201, 0.3798, 0.4742], ["O", 0.5775, 0.2855, 0.4058], ["O", 0.6111, 0.7968, 0.1966], ["O", 0.2961, 0.5206, 0.6777], ["O", 0.2245, 0.6855, 0.4564], ["Hf", 0.9522, 0.1593, 0.8136], ["Hf", 0.6744, 0.9577, 0.5116], ["Hf", 0.1215, 0.5534, 0.6045], ["Hf", 0.4126, 0.8438, 0.1571], ["Hf", 0.4675, 0.4281, 0.405], ["Hf", 0.5995, 0.6613, 0.3221], ["Hf", 0.1543, 0.8433, 0.543], ["O", 0.0686, 0.5194, 0.7702], ["O", 0.105, 0.1444, 0.7361], ["O", 0.3431, 0.6175, 0.8665], ["Hf", 0.0388, 0.1668, 0.1045], ["O", 0.1517, 0.3578, 0.6134], ["O", 0.0967, 0.021, 0.2222], ["Hf", 0.2466, 0.1652, 0.8415], ["O", 0.9127, 0.6182, 0.3681], ["O", 0.9617, 0.3526, 0.0717], ["Si", 0.823, 0.1778, 0.5138], ["Hf", 0.6953, 0.3356, 0.2743], ["O", 0.4827, 0.2095, 0.682], ["O", 0.3246, 0.0786, 0.9765], ["O", 0.2358, 0.734, 0.6761], ["O", 0.438, 0.6835, 0.2409], ["O", 0.7856, 0.749, 0.0573], ["O", 0.5846, 0.4832, 0.2765], ["Si", 0.3508, 0.9477, 0.9144], ["Hf", 0.7428, 0.1271, 0.0951], ["O", 0.3937, 0.0106, 0.2325], ["Hf", 0.6086, 0.5819, 0.6189], ["O", 0.0706, 0.4441, 0.2525], ["O", 0.2235, 0.8823, 0.8963], ["O", 0.0072, 0.603, 0.1285], ["O", 0.0927, 0.026, 0.4522], ["Hf", 0.4252, 0.0326, 0.6192], ["O", 0.0209, 0.8553, 0.0115], ["O", 0.389, 0.326, 0.2752], ["O", 0.4461, 0.8672, 0.9916], ["O", 0.3023, 0.9415, 0.5236], ["Hf", 0.8035, 0.359, 0.9578], ["O", 0.8729, 0.0085, 0.7885], ["O", 0.8669, 0.1722, 0.9774], ["O", 0.1671, 0.244, 0.1818], ["Hf", 0.9538, 0.9803, 0.3178], ["O", 0.2588, 0.5735, 0.2829], ["O", 0.2826, 0.1653, 0.6328], ["Hf", 0.9388, 0.4246, 0.4044], ["O", 0.2904, 0.1606, 0.3841], ["O", 0.2462, 0.8104, 0.1063], ["Si", 0.0497, 0.4582, 0.1137], ["O", 0.3098, 0.8262, 0.3254], ["O", 0.1045, 0.5031, 0.4397], ["O", 0.3684, 0.9996, 0.7835], ["O", 0.0943, 0.1592, 0.9422], ["O", 0.8873, 0.1228, 0.2007], ["O", 0.161, 0.4453, 0.0316], ["Hf", 0.8348, 0.6893, 0.5084], ["O", 0.5178, 0.0537, 0.4545], ["O", 0.6698, 0.2819, 0.8595], ["O", 0.923, 0.5043, 0.5746], ["O", 0.1303, 0.6703, 0.9483], ["O", 0.2881, 0.3359, 0.8266], ["Hf", 0.2397, 0.9987, 0.3388], ["Hf", 0.2104, 0.3346, 0.327], ["Hf", 0.9337, 0.6982, 0.9878], ["Si", 0.3462, 0.6508, 0.7316], ["O", 0.5813, 0.9385, 0.6424], ["O", 0.0608, 0.2744, 0.4096], ["Hf", 0.0845, 0.6382, 0.3192], ["Si", 0.7279, 0.8505, 0.1398], ["O", 0.6724, 0.7947, 0.4299], ["Hf", 0.2085, 0.5104, 0.8857], ["O", 0.8234, 0.0576, 0.4309], ["Hf", 0.3386, 0.3401, 0.6444], ["O", 0.7614, 0.6637, 0.6638], ["O", 0.936, 0.1865, 0.6036], ["O", 0.4571, 0.6235, 0.4353], ["Hf", 0.932, 0.8591, 0.7172], ["O", 0.0753, 0.9237, 0.6703], ["O", 0.5144, 0.4226, 0.5971], ["Hf", 0.1111, 0.1857, 0.5621], ["O", 0.049, 0.8209, 0.3648], ["O", 0.7132, 0.1584, 0.5964], ["O", 0.8253, 0.8868, 0.2417], ["O", 0.8498, 0.5308, 0.9286], ["O", 0.0121, 0.7127, 0.5825], ["O", 0.6856, 0.9676, 0.0638], ["Si", 0.3328, 0.6795, 0.3531], ["O", 0.8091, 0.2972, 0.4353], ["O", 0.8322, 0.8687, 0.5712], ["O", 0.709, 0.3132, 0.096], ["Hf", 0.4713, 0.1569, 0.3134], ["Hf", 0.8782, 0.5299, 0.7518], ["Hf", 0.6349, 0.2906, 0.6959], ["O", 0.8964, 0.3355, 0.8055], ["O", 0.6886, 0.5713, 0.4653], ["O", 0.7083, 0.4577, 0.711], ["O", 0.8329, 0.4282, 0.2656], ["O", 0.4774, 0.6745, 0.6939], ["O", 0.6244, 0.1592, 0.2246], ["Si", 0.159, 0.8069, 0.9918]]}, "run_times": ["r²SCAN and HSE06 on the channel's crystal in our DFT code (8 atoms): 26 s on 16 vCPUs (Intel Xeon).", "melt, quench and vibrations of the glass with PET-MAD, 6 runs (105 atoms): 2,193 to 2,435 s each on 4 vCPUs (AMD EPYC).", "r²SCAN relaxation of the glass in our DFT code, 6 runs (105 atoms): 224 to 977 s each on 16 vCPUs (AMD EPYC, Intel Xeon).", "levels of the glass in our DFT code, once with HSE06 and twice with dielectric-dependent PBE0, 6 runs (105 atoms): 405 to 776 s each on 16 vCPUs (AMD EPYC, Intel Xeon).", "melt and quench of the insulator on the channel with PET-MAD, 10 runs (224 atoms): 800 to 1,470 s each on 16 vCPUs (AMD EPYC, Intel Xeon).", "r²SCAN relaxation of the stack in our DFT code, 10 runs (224 atoms): 174 to 347 s each on 16 vCPUs (AMD EPYC, Intel Xeon)."]}